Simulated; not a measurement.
{"series": "Loss of NCO from MCl(NCO) as a radical, in the gas", "what_changes": "the central atom, M", "about": "These values are gathered from the members' own records, and the series may have further members that aren't given here. A pair of members is compared in the methods that have both. The methods disagree on it if two put it in opposite orders, each by more than any stated margin, and it's otherwise too close to tell if one is within that margin. Signs are counted likewise. A percentage is null where the mean size is within the margin. Agreement between methods doesn't show that they're right.", "quantities": [{"quantity": "the reaction's enthalpy at 298 K, in kJ/mol", "methods_and_checks": ["Single points, in Gaussian bases, on PBE0-D3(BJ) structures, with shared vibrational and spin–orbit terms. CCSD(T) is in a triple-zeta basis, with MP2's correction to quadruple zeta. A member may never have been made. The check that follows covers only the members that are marked as within it. On 36 measured main-group bond enthalpies (nearly all to H, halogens or alkyls, and none of them to Ga or In), ωB97M-V is off by a mean of 10 kJ/mol (3.1%), and passes the marks that were set beforehand."], "members": [{"member": "MgCl(NCO)", "ωB97M-V": 460.4, "PBE0-D3(BJ)": 442.4, "r²SCAN-D4": 440.6, "ωB97M(2)": 448.5, "CCSD(T)": 458.2}, {"member": "ZnCl(NCO)", "ωB97M-V": 416.0, "PBE0-D3(BJ)": 408.7, "r²SCAN-D4": 403.6, "ωB97M(2)": 423.4, "CCSD(T)": 431.5}, {"member": "SeCl(NCO)", "ωB97M-V": 237.8, "PBE0-D3(BJ)": 244.8, "r²SCAN-D4": 235.7, "ωB97M(2)": 248.1, "CCSD(T)": 238.1}, {"member": "TeCl(NCO)", "note": "TeCl has a degenerate ground state, whose spin–orbit lowering (about 22 kJ/mol to first order) is treated only roughly, and may be missed in part or wholly. Every method shares that error.", "ωB97M-V": 237.1, "PBE0-D3(BJ)": 242.8, "r²SCAN-D4": 233.8, "ωB97M(2)": 248.4, "CCSD(T)": 240.0}], "agreement": {"margin": 4.0, "all methods": {"on_each_member's_sign": {"agree": 4, "disagree": 0}, "on_each_pair's_order": {"agree": 5, "disagree": 0, "too_close_to_tell": 1}}, "PBE0-D3(BJ) against ωB97M-V": {"on_each_member's_sign": {"agree": 4, "disagree": 0}, "on_each_pair's_order": {"agree": 5, "disagree": 0, "too_close_to_tell": 1}, "mean_difference": -3.15, "mean_absolute_difference_as_percent_of_the_mean_size": 2.8, "mean_absolute_difference_in_changes_between_members_as_percent_of_their_mean_size": 10.4}, "r²SCAN-D4 against ωB97M-V": {"on_each_member's_sign": {"agree": 4, "disagree": 0}, "on_each_pair's_order": {"agree": 5, "disagree": 0, "too_close_to_tell": 1}, "mean_difference": -9.4, "mean_absolute_difference_as_percent_of_the_mean_size": 2.8, "mean_absolute_difference_in_changes_between_members_as_percent_of_their_mean_size": 7.3}, "ωB97M(2) against ωB97M-V": {"on_each_member's_sign": {"agree": 4, "disagree": 0}, "on_each_pair's_order": {"agree": 5, "disagree": 0, "too_close_to_tell": 1}, "mean_difference": 4.27, "mean_absolute_difference_as_percent_of_the_mean_size": 3.0, "mean_absolute_difference_in_changes_between_members_as_percent_of_their_mean_size": 8.5}, "CCSD(T) against ωB97M-V": {"on_each_member's_sign": {"agree": 4, "disagree": 0}, "on_each_pair's_order": {"agree": 5, "disagree": 0, "too_close_to_tell": 1}, "mean_difference": 4.12, "mean_absolute_difference_as_percent_of_the_mean_size": 1.5, "mean_absolute_difference_in_changes_between_members_as_percent_of_their_mean_size": 6.6}}}, {"quantity": "the length of the bond that breaks, in Å", "methods_and_checks": ["Relaxed in PBE0-D3(BJ), in the DFT code. On 33 measured gas-phase bond lengths, PBE0-D3(BJ) is off by a mean of 0.009 Å (0.5%), and passes the marks that were set beforehand."], "members": [{"member": "MgCl(NCO)", "PBE0-D3(BJ)": 1.861}, {"member": "ZnCl(NCO)", "PBE0-D3(BJ)": 1.777}, {"member": "SeCl(NCO)", "PBE0-D3(BJ)": 1.815}, {"member": "TeCl(NCO)", "PBE0-D3(BJ)": 1.999}]}]}